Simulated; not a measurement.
{"formula": "TaNbV2O6", "space_group": "R3", "property": "orbital make-up of the electronic states", "method": {"name": "r²SCAN+U (U = 1 eV on V), with Löwdin's projections of the states", "program": "our DFT code", "known_error": "In our tests on eleven compounds of Cr to Ni, VASP's U, which acts on other orbitals than our DFT code's, gave the d states 1 to 9 points more of the valence edge, in one made the lowest empty state another band's, and moved the d states' centre up by up to 0.4 eV and the anion's p down by up to 0.6 in the five where those were compared, while another choice of orbitals often changes a share by 10 to 60% of itself."}, "notes": ["Our DFT code projects the states on free atoms' orbitals, made orthogonal by Löwdin's method, and our own script averages over energy, so counts and shares are approximate.", "A shell's centre is the mean energy of the middle 80% of its filled states, over all its element's atoms, and its marks are the means around their 10% and 90% points. Its count includes its share of the bonds, so a formally empty shell has one too.", "What a shell has below the lowest energy that is counted, as in the 2s bands of N, O and F, is left out, so its count can be short.", "Energies are from the valence-band top, and states are counted down to −12 eV. A shell may have gaps between its marks, so its centre is a mean and needn't be a level. Weight in a distant band can pull a mark far out, and the centre too.", "The U lowers the filled states of the shell that it acts on and raises the empty ones, so these figures depend on its size.", "The shares of the highest filled and the lowest empty state are means over any states that are degenerate with them. Those within 0.3 eV can differ, since a flatter band nearby can outweigh that state.", "The rest of the states lies in shells that aren't named, such as most elements' outer s, or in no orbital, as between the atoms. Most metals' empty p shells aren't projected on, so their neighbours' counts and shares take in part of that weight.", "These states are calculated without spin–orbit coupling, which would split Ta 5d.", "The remaining notes are on the crystal's structure and ground state.", "r²SCAN+U can choose the wrong magnetic order, or give one to a crystal that really has none."], "caution": "The crystal's structure or ground state is in some doubt; see the notes after the results.", "values": {"filled_shells": {"Ta 5d": {"electrons_per_atom": 2.5, "centre_eV": -6.94, "lower_mark_eV": -8.4, "upper_mark_eV": -1.5}, "Nb 4d": {"electrons_per_atom": 3.2, "centre_eV": -3.71, "lower_mark_eV": -8.1, "upper_mark_eV": -0.2}, "V 3d": {"electrons_per_atom": 3.5, "centre_eV": -2.23, "lower_mark_eV": -6.9, "upper_mark_eV": -0.9}, "O 2p": {"electrons_per_atom": 5.0, "centre_eV": -6.23, "lower_mark_eV": -8.1, "upper_mark_eV": -4.6}}, "shares_within_0.3_eV_of_the_valence_band_top_percent": {"Nb 4d": 65, "O 2p": 14, "V 3d": 12, "Ta 5d": 6, "the rest": 2}, "shares_within_0.3_eV_of_the_conduction_band_bottom_percent": {"Nb 4d": 56, "Ta 5d": 18, "V 3d": 14, "O 2p": 10, "the rest": 3}, "shares_of_the_highest_filled_state_percent": {"Nb 4d": 73, "O 2p": 16, "V 3d": 6, "Ta 5d": 2, "the rest": 2}, "shares_of_the_lowest_empty_state_percent": {"Nb 4d": 55, "Ta 5d": 28, "V 3d": 9, "O 2p": 6, "the rest": 2}}, "structure": {"cell": {"a": 5.176, "c": 14.615}, "sites": [["Ta", "3a", 0, 0, 0], ["Nb", "3a", 0, 0, 0.4988], ["V", "3a", 0, 0, 0.3107], ["V", "3a", 0, 0, 0.8094], ["O", "9b", 0.0199, 0.3349, 0.069], ["O", "9b", 0.0344, 0.6759, 0.5749]], "relaxed_in": "r²SCAN+U (U = 1 eV on V)", "starting_structure": "a calculated one from the Alexandria database"}, "ground_state": {"method": "r²SCAN+U", "program": "our DFT code", "energy_above_hull_meV_per_atom": 92, "magnetic_order": "antiferromagnetic"}, "notes_on_the_results": {"notes": ["The remaining notes are on the crystal's structure and ground state.", "In its magnetic order, a distortion strains the crystal by up to 1.5% and shifts atoms by up to 0.05 Å, which is averaged out in the structure that is given.", "The electrons with a U may settle in several states, and this is the lowest that a search found in this cell.", "The crystal has moments on Nb, which has no U, and in our tests on such compounds the gap in r²SCAN+U was typically a third of HSE06's."]}, "run_times": {"this_property": ["Our DFT code, r²SCAN+U single point with density of states (20 atoms, 168 k-points, 1,008-point k-mesh for the density of states, spin-polarised): 3.5 min on 16 vCPUs (AMD EPYC)."]}}